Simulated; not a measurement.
{"formula": "Rb2CuAuH6", "space_group": "I4/mmm", "property": "electric field gradients and quadrupole couplings", "method": {"name": "r²SCAN", "program": "dft", "known_error": "These runs use's own PAW data, which differ from the ground state's."}, "notes": ["The gradients are for atoms at rest. Vzz is the tensor's principal value of largest size. A coupling is the size of eQVzz/h, for the isotope's tabulated quadrupole moment Q (Stone, IAEA, INDC(NDS)-0833, 2021). A site's number counts its element's sites in the structure's order.", "Spin–orbit coupling is left out, which can move the gradients at and beside Au. In our tests it moved some heavy elements' by next to nothing, and Bi's in Bi₂Se₃ by over half.", "Our tests had no ²H.", "The remaining notes are on the crystal's structure and ground state.", "The gap in r²SCAN is typically 20 to 30% too narrow, by our tests."], "values": {"sites": {"Rb": {"Vzz_1e21_V_per_m2": -0.66, "asymmetry": 0.0, "isotope": "87Rb", "quadrupole_coupling_size_MHz": 2.12, "highest_NQR_line_MHz": 1.06}, "Cu": {"Vzz_1e21_V_per_m2": -15.4, "asymmetry": 0.0, "isotope": "63Cu", "quadrupole_coupling_size_MHz": 81.8, "highest_NQR_line_MHz": 40.9}, "Au": {"Vzz_1e21_V_per_m2": 86.1, "asymmetry": 0.0, "Vzz_axis": "along c", "isotope": "197Au", "quadrupole_coupling_size_MHz": 1139, "highest_NQR_line_MHz": 570}, "H1": {"Vzz_1e21_V_per_m2": 0.87, "asymmetry": 0.0, "isotope": "2H", "quadrupole_coupling_size_MHz": 0.06, "highest_NQR_line_MHz": 0.045}, "H2": {"Vzz_1e21_V_per_m2": 0.99, "asymmetry": 0.06, "isotope": "2H", "quadrupole_coupling_size_MHz": 0.069, "highest_NQR_line_MHz": 0.052}}}, "structure": {"cell": {"a": 5.747, "c": 9.126}, "sites": [["Rb", "4d", 0, 0.5, 0.25], ["Cu", "2a", 0, 0, 0], ["Au", "2b", 0, 0, 0.5], ["H", "4e", 0, 0, 0.1691], ["H", "8h", 0.2959, 0.2959, 0]], "relaxed_in": "r²SCAN", "starting_structure": "a calculated one, made by putting other elements into a structure from the Materials Project or the Crystallography Open Database and relaxing it with the learned potential PET-OMat"}, "ground_state": {"method": "r²SCAN", "program": "dft", "energy_above_hull_meV_per_atom": 46, "magnetic_order": "none"}, "notes_on_the_results": {"notes": ["By Löwdin's projections in the DFT code, Au's d orbitals hold 9.47 electrons, and dxy + dx²−y² − (dxz + dyz)/2 − dz² is −0.37, with z along the axis of Vzz. These counts move charge from anions to cations, so they compare only between sites with like neighbours, and to about 0.03 electron. A positive imbalance makes Vzz more positive, but uneven p orbitals, which aren't counted, often outweigh it.", "The gradient at Au is less sure than the known error says. Those of linear gold(I) were 11 to 38% too small, and those of square-planar gold(III) up to 1.9 mm/s off, most of all where the measured one is near zero."]}, "run_times": {"this_property": ["r²SCAN single point with electric field gradients (10 atoms, 245 k-points): 12 s on 4 vCPUs (Intel Xeon).", "r²SCAN single point (10 atoms, 245 k-points): 14 s on 4 vCPUs (Intel Xeon).", "Together these used 1.7 vCPU-minutes."]}}